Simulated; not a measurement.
{"material": "amorphous SiO₂/largely crystalline HfO₂ with an oxide layer of Bi", "family": "dipole layers between amorphous silica and largely crystalline hafnia", "design": {"dopant": "Bi", "codopant": null, "share": 50}, "added_cations_1e14_per_cm2": {"Bi": 7.26}, "method": "Learned potentials made this structure. NEP89 quenched the two films, and PET-MAD relaxed them, and then, with every mass set to 25 u, melted the middle of the stack at 5000 K, held it at 3200 K for 4.5 ps, cooled it to 1400 K in 9 ps and then to 100 K, and relaxed it. r²SCAN at 500 eV (PAW, Γ point, dipole correction) then relaxed it for up to 12 steps, towards 0.12 eV/Å. Atoms tagged 0 stayed where the potentials put them, and those tagged 2 moved as one body. The undoped stacks' and crystalline oxides' values were calculated beforehand in the DFT code, with the same PAW files. A threshold shift is the vacuum step of a blank, which is the same stack with a layer of HfO₂, less this stack's.", "check_against_measurements": "This method missed its check: for six elements, differences between mean shifts were 0.32 V off, where 0.25 was allowed and predicting no change gives 0.44. That supports a large change's direction, and not its size. The other quantities are unchecked. No measured shift was compared for Bi.", "limits": "There is no silicon channel, gate metal or fixed charge, and the layer was put at the interface by hand. The potentials have no explicit long-range electrostatics. PET-MAD's energies favour large dipoles more than r²SCAN's do, so it probably exaggerates differences between layers. The slab's free faces can set its gap. The melt's height is fixed by an assumed volume for each oxide, which the added thickness mostly repeats.", "note": "This is one small glass. Its step scatters from glass to glass by 0.6 to 1.2 V, depending on the layer, so only the mean of many is a prediction. A state's shares are as the DFT code divides it among the atoms, and another division would give other shares.", "zero_of_the_shifts": "The blank only adds HfO₂ to HfO₂, which should shift nothing, yet its vacuum step lies 0.26 ± 0.05 V from that of the stack with no layer, for an unknown cause. So the zero of these shifts is unsure by about that much, and those from the blank were mostly more negative than the measured ones.", "threshold_shift_of_all_cells_V": {"mean": -0.673, "standard_error": 0.064, "cells": 128, "mean_from_the_stack_with_no_layer": -0.408}, "r2SCAN": {"vacuum_step_hafnia_less_silica_eV": 0.248, "slab_gap_eV": 3.351, "highest_filled_state_shares": {"O": 0.89, "Si": 0.0, "Hf": 0.04, "Bi": 0.07}, "lowest_empty_state_shares": {"O": 0.44, "Si": 0.02, "Hf": 0.06, "Bi": 0.48}, "threshold_shift_V": -1.6, "largest_force_left_eV_per_angstrom": 0.06, "dopants": {"Bi": {"effective_coordination_number": 3.54, "oxygen_bond_angstrom": 2.171, "share_of_its_oxygens_on_Si": 0.08, "share_of_its_oxygens_on_Hf": 0.88}}, "Si_O_Si_bridges": 47, "oxygens_on_one_Si": 2, "O_O_bonds": 0}, "structure_from_the_learned_potentials": {"cell_angstrom": [10.5, 10.5, 30.0], "elements": "O O O O Si O O Si O Si O Si O O O O O Si Si O O Si Si Si O Si O O O Si O O O Si Si O O O Si O Si O O Si O Si O O Si O O O O O Si O O O O O O Si O Si Si O O O Si O O Si O O Hf O O O O O Hf O Hf Hf O O O Hf Hf O Hf Hf O O Hf Hf O O O O O O O O O Hf O O Hf Hf O O O O O O O Hf O O O Hf Hf Hf O Hf Hf O O O Hf O O O Hf O O O Hf O Hf O Hf O Bi O O Bi O Bi O O O Bi O O Bi Bi O O Bi O O Bi", "tags": "11101010110011101010101001111111010100000111000000000001100111001111000111221212221211212222211111112212122121221211212111211122221221122111212211111111111111111111", "positions_angstrom": [[8.466, 7.07, 16.894], [7.742, 8.334, 9.887], [9.84, 2.288, 12.303], [5.884, 2.443, 5.735], [0.811, 1.71, 11.88], [0.564, 1.267, 5.65], [7.302, 1.809, 12.222], [8.22, 1.629, 8.535], [8.746, 6.044, 9.689], [3.87, 5.187, 10.656], [4.979, 0.571, 7.5], [3.121, 4.092, 7.918], [6.711, 9.639, 11.96], [0.537, 9.284, 9.965], [1.166, 7.912, 12.108], [8.508, 2.124, 5.495], [9.274, 9.217, 11.925], [9.2, 8.319, 6.112], [1.504, 8.214, 9.22], [8.0, 7.351, 5.506], [5.693, 1.249, 9.866], [5.835, 0.018, 8.753], [7.858, 8.555, 11.489], [1.862, 1.843, 9.012], [3.276, 1.653, 5.866], [4.385, 7.779, 9.309], [8.548, 2.118, 10.01], [3.164, 4.952, 9.248], [10.369, 5.64, 11.78], [1.222, 6.441, 11.372], [8.165, 4.256, 11.563], [1.103, 6.736, 9.777], [7.012, 6.582, 7.783], [8.811, 5.711, 11.282], [3.934, 6.487, 6.405], [3.008, 8.479, 9.78], [9.583, 1.3, 7.732], [5.411, 6.386, 5.71], [4.66, 1.943, 6.685], [0.157, 7.94, 5.463], [6.974, 6.236, 6.182], [0.908, 0.109, 12.243], [3.218, 1.81, 9.914], [8.472, 2.651, 11.519], [1.915, 0.639, 7.921], [9.534, 1.0, 6.128], [1.792, 3.168, 8.05], [2.84, 7.321, 5.546], [8.152, 7.243, 8.743], [7.395, 0.229, 8.347], [2.162, 9.77, 5.66], [4.149, 7.168, 7.846], [7.429, 4.682, 5.864], [3.195, 5.057, 6.63], [1.643, 8.293, 6.043], [4.766, 1.267, 12.141], [4.782, 6.559, 10.378], [9.048, 9.944, 5.861], [7.467, 2.858, 7.777], [7.59, 8.63, 14.902], [4.626, 3.753, 11.024], [6.224, 0.643, 12.584], [4.41, 3.12, 7.774], [1.981, 0.748, 6.275], [4.566, 2.084, 10.727], [0.794, 1.844, 10.232], [5.41, 9.037, 9.2], [1.939, 2.449, 12.734], [7.337, 3.072, 6.169], [9.196, 7.953, 7.715], [1.437, 8.235, 7.64], [0.366, 9.251, 11.589], [2.344, 8.895, 15.332], [0.334, 8.506, 20.891], [2.208, 0.529, 24.109], [0.456, 6.927, 24.533], [1.02, 7.379, 17.7], [2.212, 9.776, 22.525], [7.452, 8.641, 20.89], [5.709, 9.783, 22.521], [9.207, 0.53, 24.107], [5.709, 7.256, 22.722], [5.547, 2.587, 20.103], [5.708, 0.533, 24.106], [1.161, 3.597, 15.83], [7.382, 10.465, 16.733], [5.708, 2.006, 22.716], [4.488, 0.363, 17.123], [7.46, 8.37, 23.005], [7.459, 4.487, 24.478], [5.708, 5.782, 24.11], [0.46, 3.115, 23.007], [3.96, 4.486, 24.482], [0.393, 0.437, 19.751], [9.506, 3.794, 16.149], [8.441, 6.761, 14.918], [0.252, 5.501, 19.888], [4.729, 0.812, 20.387], [9.232, 1.757, 16.289], [7.577, 3.68, 16.971], [0.459, 4.485, 24.478], [9.209, 7.251, 22.712], [7.397, 3.188, 20.845], [7.462, 6.93, 24.532], [4.904, 9.036, 16.04], [7.459, 3.119, 23.004], [2.209, 7.248, 22.719], [6.323, 6.566, 15.511], [3.957, 8.368, 23.009], [9.274, 4.042, 20.304], [7.459, 9.737, 24.48], [0.457, 9.735, 24.476], [5.982, 6.728, 18.04], [2.209, 1.998, 22.717], [8.832, 4.813, 14.651], [4.185, 8.455, 20.859], [3.956, 6.928, 24.537], [7.791, 1.689, 17.853], [9.21, 2.001, 22.718], [10.267, 7.506, 14.795], [3.854, 3.376, 20.871], [2.109, 4.433, 20.369], [3.958, 3.119, 23.007], [1.842, 5.431, 17.469], [3.192, 5.976, 16.098], [9.185, 9.815, 20.321], [2.208, 5.779, 24.111], [5.708, 4.534, 22.523], [3.958, 1.678, 24.533], [3.96, 9.736, 24.482], [6.661, 8.341, 16.872], [7.458, 1.68, 24.531], [9.206, 9.779, 22.522], [7.746, 0.615, 19.617], [5.721, 9.648, 20.348], [9.21, 4.528, 22.521], [0.458, 1.676, 24.536], [0.514, 3.202, 20.941], [9.646, 6.777, 18.612], [5.64, 9.426, 18.37], [9.208, 5.781, 24.104], [8.192, 5.727, 19.662], [0.46, 8.364, 23.004], [2.211, 4.527, 22.526], [2.132, 9.5, 20.201], [5.604, 4.337, 19.04], [10.262, 5.211, 17.318], [0.526, 8.81, 16.195], [3.62, 1.572, 15.781], [3.878, 7.613, 14.85], [2.638, 5.638, 11.681], [1.967, 3.498, 18.536], [9.148, 8.702, 18.72], [0.986, 1.658, 18.036], [8.009, 6.969, 12.1], [5.708, 1.832, 18.072], [2.824, 3.12, 14.61], [6.084, 6.1, 20.078], [9.389, 2.794, 18.708], [2.845, 5.805, 19.137], [5.746, 4.87, 16.865], [6.267, 0.54, 14.181], [2.838, 0.274, 18.143], [8.254, 0.134, 14.807]]}, "structure_after_r2SCAN": {"cell_angstrom": [10.5, 10.5, 30.0], "elements": "O O O O Si O O Si O Si O Si O O O O O Si Si O O Si Si Si O Si O O O Si O O O Si Si O O O Si O Si O O Si O Si O O Si O O O O O Si O O O O O O Si O Si Si O O O Si O O Si O O Hf O O O O O Hf O Hf Hf O O O Hf Hf O Hf Hf O O Hf Hf O O O O O O O O O Hf O O Hf Hf O O O O O O O Hf O O O Hf Hf Hf O Hf Hf O O O Hf O O O Hf O O O Hf O Hf O Hf O Bi O O Bi O Bi O O O Bi O O Bi Bi O O Bi O O Bi", "tags": "11101010110011101010101001111111010100000111000000000001100111001111000111221212221211212222211111112212122121221211212111211122221221122111212211111111111111111111", "positions_angstrom": [[8.399, 6.815, 16.645], [7.706, 8.308, 9.88], [9.826, 2.253, 12.281], [5.884, 2.443, 5.735], [0.785, 1.664, 11.833], [0.564, 1.267, 5.65], [7.261, 1.813, 12.209], [8.22, 1.629, 8.535], [8.769, 6.034, 9.648], [3.874, 5.174, 10.658], [4.979, 0.571, 7.5], [3.121, 4.092, 7.918], [6.7, 9.627, 11.925], [0.507, 9.244, 9.941], [1.15, 7.874, 12.061], [8.508, 2.124, 5.495], [9.251, 9.151, 11.893], [9.2, 8.319, 6.112], [1.5, 8.189, 9.219], [8.0, 7.351, 5.506], [5.675, 1.241, 9.864], [5.835, 0.018, 8.753], [7.826, 8.511, 11.486], [1.862, 1.843, 9.012], [3.276, 1.653, 5.866], [4.378, 7.776, 9.314], [8.541, 2.08, 10.011], [3.182, 4.946, 9.244], [10.363, 5.59, 11.728], [1.214, 6.404, 11.348], [8.145, 4.225, 11.486], [1.124, 6.696, 9.746], [7.012, 6.582, 7.783], [8.81, 5.668, 11.232], [3.934, 6.487, 6.405], [3.0, 8.474, 9.781], [9.583, 1.3, 7.732], [5.411, 6.386, 5.71], [4.66, 1.943, 6.685], [0.157, 7.94, 5.463], [6.974, 6.236, 6.182], [0.867, 0.07, 12.217], [3.212, 1.82, 9.913], [8.452, 2.626, 11.517], [1.915, 0.639, 7.921], [9.534, 1.0, 6.128], [1.792, 3.168, 8.05], [2.84, 7.321, 5.546], [8.152, 7.243, 8.743], [7.395, 0.229, 8.347], [2.162, 9.77, 5.66], [4.149, 7.168, 7.846], [7.429, 4.682, 5.864], [3.195, 5.057, 6.63], [1.643, 8.293, 6.043], [4.754, 1.233, 12.144], [4.777, 6.556, 10.379], [9.048, 9.944, 5.861], [7.467, 2.858, 7.777], [7.445, 8.378, 14.626], [4.631, 3.741, 11.028], [6.219, 0.622, 12.596], [4.41, 3.12, 7.774], [1.981, 0.748, 6.275], [4.556, 2.07, 10.742], [0.763, 1.795, 10.187], [5.398, 9.036, 9.183], [1.96, 2.408, 12.595], [7.337, 3.072, 6.169], [9.196, 7.953, 7.715], [1.437, 8.235, 7.64], [0.342, 9.206, 11.567], [2.335, 8.478, 14.898], [0.4, 8.262, 20.608], [2.263, 0.278, 23.832], [0.51, 6.677, 24.256], [1.026, 7.085, 17.407], [2.266, 9.525, 22.248], [7.497, 8.36, 20.606], [5.764, 9.532, 22.244], [9.262, 0.279, 23.83], [5.763, 7.005, 22.445], [5.596, 2.306, 19.861], [5.763, 0.282, 23.829], [1.17, 3.34, 15.591], [7.524, 10.114, 16.569], [5.763, 1.755, 22.439], [4.483, 0.099, 16.852], [7.514, 8.119, 22.728], [7.514, 4.236, 24.201], [5.763, 5.531, 23.833], [0.515, 2.864, 22.73], [4.014, 4.236, 24.205], [0.402, 0.198, 19.47], [9.491, 3.552, 15.822], [8.377, 6.55, 14.676], [0.306, 5.208, 19.509], [4.74, 0.544, 20.096], [9.215, 1.502, 15.979], [7.6, 3.429, 16.69], [0.513, 4.234, 24.201], [9.264, 7.0, 22.435], [7.463, 2.908, 20.568], [7.516, 6.679, 24.255], [4.866, 8.77, 15.781], [7.514, 2.869, 22.727], [2.263, 6.997, 22.442], [6.254, 6.269, 15.253], [4.012, 8.117, 22.732], [9.317, 3.776, 20.034], [7.514, 9.487, 24.203], [0.512, 9.484, 24.199], [5.962, 6.441, 17.789], [2.263, 1.748, 22.44], [8.812, 4.611, 14.353], [4.229, 8.202, 20.575], [4.011, 6.677, 24.26], [7.811, 1.411, 17.596], [9.264, 1.75, 22.44], [10.145, 7.412, 14.545], [3.907, 3.112, 20.592], [2.169, 4.156, 20.094], [4.013, 2.868, 22.73], [1.827, 5.144, 17.215], [3.165, 5.638, 15.805], [9.228, 9.544, 20.052], [2.263, 5.528, 23.834], [5.763, 4.283, 22.246], [4.013, 1.428, 24.256], [4.015, 9.486, 24.205], [6.619, 8.073, 16.646], [7.512, 1.429, 24.254], [9.261, 9.528, 22.245], [7.754, 0.346, 19.37], [5.767, 9.392, 20.087], [9.264, 4.277, 22.244], [0.513, 1.426, 24.259], [0.559, 2.954, 20.663], [9.637, 6.504, 18.313], [5.642, 9.178, 18.104], [9.263, 5.53, 23.827], [8.218, 5.468, 19.416], [0.514, 8.114, 22.727], [2.266, 4.276, 22.249], [2.186, 9.295, 19.952], [5.688, 4.04, 18.786], [10.229, 4.957, 16.988], [0.626, 8.578, 15.952], [3.606, 1.338, 15.537], [3.954, 7.254, 14.58], [2.631, 5.61, 11.669], [1.987, 3.197, 18.269], [9.216, 8.439, 18.447], [0.965, 1.405, 17.753], [7.982, 6.902, 12.05], [5.747, 1.558, 17.792], [2.904, 2.978, 14.461], [6.095, 5.828, 19.829], [9.418, 2.517, 18.421], [2.919, 5.496, 18.84], [5.747, 4.556, 16.634], [6.325, 0.487, 14.182], [2.814, -0.054, 17.801], [8.316, -0.169, 14.632]]}, "run_times": ["melt and quench of 2 cells with the learned potential PET-MAD, 64 runs (164 atoms): 2,056 to 6,137 s each on 4 vCPUs (AMD EPYC, Intel Xeon).", "r²SCAN relaxation, 128 runs (164 atoms): 102 to 1,683 s each on 16 vCPUs (AMD EPYC, Intel Xeon).", "HSE06 single point, 4 runs (164 atoms): 392 to 1,036 s each on 16 vCPUs (AMD EPYC, Intel Xeon)."]}